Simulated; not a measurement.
{"formula": "Sc2MgRh5B2", "space_group": "P4/mbm", "property": "optical response and colour of a metal", "method": {"name": "r²SCAN", "program": "dft", "known_error": "In our tests on 21 metals, its reflectance near 633 nm missed the measured one by 4 percentage points in the median, but by 19 to 28 in copper, TiN and AuAl₂, and in an earlier test by 38 in VN."}, "notes": ["The spectrum is that of independent particles, without local fields or spin–orbit coupling. The free electrons' damping isn't calculated, but taken as 0.1 eV. The transitions between bands are smeared by 0.1 eV, and their lifetimes, which would smooth peaks and dips, are left out.", "A reflectance is a flat surface's at normal incidence, and the colour is that of its mirror reflection in daylight. They and ε are means over polarisations. The film is free-standing and has that mean ε, and the sunlight is AM1.5G. The sphere is far smaller than the wavelength, and a value for a range is a mean over photon energy.", "The lowest plasmon is taken as the first energy at which ε₁ rises through zero with an ε₂ under 2, or under 5 if that zero is sharp. The strongest peak of energy loss can lie far higher. Over 8 eV ε₁ often grazes zero, so the plasmon can be many eV wide, and another zero could have counted. Its energy hasn't been tested against measurement."], "structure": {"cell": {"a": 9.391, "c": 3.039}, "sites": [["Sc", "4g", 0.1761, 0.6761, 0], ["Mg", "2a", 0, 0, 0], ["Rh", "2c", 0, 0.5, 0.5], ["Rh", "8j", 0.0706, 0.221, 0.5], ["B", "4g", 0.3752, 0.8752, 0]], "relaxed_in": "r²SCAN", "starting_structure": "a calculated one from the Alexandria database"}, "values": {"unscreened_plasma_energy_of_free_electrons_eV": 3.32, "least_unscreened_plasma_energy_over_polarisations_eV": 3.01, "polarisation_of_plasmon_and_onset": "along c", "lowest_plasmon_eV": 13.31, "interband_onset_eV": null, "reflectance_percent": {"450 nm": 45, "550 nm": 51, "633 nm": 51, "650 nm": 50}, "permittivity_at_633_nm": {"ε1": 3.9, "ε2": 20}, "interband_ε2": {"0.5 eV": 51, "0.75 eV": 27, "1 eV": 24, "1.25 eV": 22, "1.5 eV": 22, "2 eV": 20, "3 eV": 13, "5 eV": 10}, "colour_CIELAB": {"L*": 77, "a*": -1, "b*": 6, "C*": 6}, "sunlight_absorbed_by_an_opaque_piece_percent": 46, "daylight_through_a_10_nm_film_percent": 25, "width_of_hyperbolic_range_eV": 0.0, "absorption_of_a_small_sphere_in_water_um2_per_um3": {"400 to 700 nm": 15, "700 to 1350 nm": 5.8}, "mean_interband_ε2_from_800_to_2500_nm": 26}, "ground_state": {"method": "r²SCAN", "program": "dft", "energy_above_hull_meV_per_atom": 0, "magnetic_order": "none"}, "notes_on_the_results": {"notes": ["The free electrons' plasma energy is 3.32 eV (3.0 across c and 3.9 along c). The plasmon is given for light polarised along c, where the crystal conducts best. That polarisation's ε₁ first rises through zero at 1.41 eV, but with an ε₂ of 18 that is too damped to count as a plasmon. The lowest zero that is sharp, or has little loss, is the plasmon at 13.31 eV.", "For light polarised along c, the ε₂ of the transitions between bands is already over 1 at 0.3 eV, the lowest energy that is looked at, so no onset is given. A clear window, in which it stays under 1 just above the plasmon, is looked for only where the plasmon lies under 5 eV.", "At 633 nm, depending on the polarisation, it reflects 52% across c and 49% along c, a contrast of 3 points.", "The absorption of a small sphere of it in water has no strong, clear peak between 0.5 and 5 eV, but rises to 49 μm² per μm³ by 5 eV. The sphere's plasmon needs ε₁ near −3.5 and a small ε₂.", "From 0.82 eV to 1.41 eV, ε₁ is negative for one polarisation and positive for another, and that is the widest of several such stretches. But to count as hyperbolic it has to be larger in size than ε₂ in both, and no such range is 0.05 eV wide. Within that stretch it comes nearest at 0.96 eV, where ε is 7.5 + 26i across c and −24 + 23i along c."]}, "run_times": {"this_property": ["r²SCAN single point with independent-particle optics (20 atoms, 224 k-points, 112-point k-mesh for the optics, 278 bands, k·p interpolation between the k-points): 4.5 min on 4 vCPUs (AMD EPYC)."]}}